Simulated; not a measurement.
{"material": "Cmcm SrSn(010) on Pm-3m SrMg(111)", "family": "joints between two conductors", "design": {"substrate": "SrMg", "film": "SrSn", "fit": 1}, "method": "One abrupt interface between two stoichiometric slabs in vacuum, at 0 K, with the film strained to the substrate. Indices are on the axes of each space group's standard setting. Each crystal was relaxed beforehand in r²SCAN+rVV10 in VASP. The learned potential PET-MAD ranked its faces and endings, and with D3 chose the arrangement, and but for magnetic metals and some other magnets set the film's thinning and inner displacements and each slab's far face, which DFT holds as they are. r²SCAN+rVV10 in our DFT code (PAW, 480 eV, dipole correction) relaxed up to 6 Å on each side of the interface, and the same atoms of each slab alone, for up to three pairs of endings. The values are those of the pair with the highest work of separation less the cost of its two cuts, which is the potential's less what the bare slabs gain in DFT.", "check_against_measurements": {"summary": "The works were compared with published values for 30 pairs. The 6 pairs of solid elements, whose values rest on estimated surface energies, were 0.27 J/m² off (root mean square), but the 24 of a metal on a carbide, nitride or boride, mostly measured as liquid drops and then raised by 28% (the median by which the solid metals' calculated surface energies exceed their liquids' measured surface tensions), were 1.3 J/m² too high on average, and their differences hardly beat predicting none (1.15 against 1.26 J/m²). The work functions of 41 faces, nearly all of elements, were 0.31 eV off, and 0.11 eV too low on average. Works between other compounds, and the distance, are unchecked. About a fifth of the library was added after this comparison: most of its magnets, ordered alloys and semimetals, every crystal of over 24 atoms, and those with Pr, Nd or a noble gas.", "properties": {"work of separation": {"bar": "missed, with an error in a change of 1.18 J/m², against a bar of 0.45 and 1.44 for predicting no change", "least_change_taken_as_resolved": "1.45 J/m²"}, "contact potential": {"bar": "missed, with an error in a change of 0.41 eV, against a bar of 0.30 and 0.82 for predicting no change", "least_change_taken_as_resolved": "0.45 eV"}}}, "warnings": ["Nothing tests whether the two crystals would react, or whether this interface could be grown. Other faces, endings or oxygen contents can give very different values."], "caution": "Some of these results are doubtful; see the notes after them.", "substrate": {"formula": "SrMg", "space_group": "Pm-3m", "lattice_lengths_A": [4.179, 4.179, 4.179], "face": "(111)", "cells_in_the_ending": 1, "outer_planes_before_relaxing": "Mg, Sr at 1.2 Å, Mg at 2.4 Å", "bare_work_function_eV": 3.05}, "film": {"formula": "SrSn", "space_group": "Cmcm", "lattice_lengths_A": [5.071, 12.067, 4.5], "face": "(010)", "cells_in_the_ending": 1, "outer_planes_before_relaxing": "Sr, Sn at 0.7 Å, Sn at 2.6 Å", "note": "The lattice lengths are the unstrained crystal's, and the bare levels the strained film's.", "bare_work_function_eV": 2.08}, "fit": "4 cells of SrSn(010) on 3 of SrMg(111), with [102] along [1-21], in 90.7 Å² and 62 atoms; the film is strained by +0.9% and −1.5% in the plane and +0.3% along its normal", "values": {"work_of_separation_J_per_m2": 0.83, "shortest_distance_across_A": 2.92, "contact_potential_eV": -0.98}, "standard_errors": {}, "definitions": {"work_of_separation_J_per_m2": "The energy to part the interface into two relaxed slabs, with the film still strained.", "shortest_distance_across_A": "The shortest distance between an atom of the substrate and one of the film.", "contact_potential_eV": "The film's work function less the substrate's, on the bare faces that join."}, "search": ["the learned potential PET-MAD, with D3's dispersion, relaxed 32 placings of 2 pairs of endings, and has a work of separation of 0.85 J/m² for this one", "SrMg ends, before relaxing and in one cell of its face, in Mg, Sr at 1.2 Å, Mg at 2.4 Å", "SrSn ends, before relaxing and in one cell of its face, in Sr, Sn at 0.7 Å, Sn at 2.6 Å"], "other_endings": ["in the same DFT with SrMg ending in Sr, Mg at 1.2 Å, Sr at 2.4 Å, which ranks 0.14 J/m² behind: contact potential −0.42 eV and work of separation 0.69 J/m² (its joined cell's furthest atom, of Mg, moved 0.77 Å)"], "bonding": "shortest distance across 2.92 Å (Sn–Mg, the film's atom first); contacts within 1.17 times their covalent radii and 0.7 Å of both atoms' shortest: Sn–Mg 3.3 per nm² at 2.92–3.09 Å, Sr–Mg 5.5 per nm² at 3.30–3.73 Å, Sn–Sr 1.1 per nm² at 3.54 Å, Sr–Sr 4.4 per nm² at 3.82–4.06 Å", "structure": {"cell_A": [[0.0, 10.237, 0.0], [-8.865, -5.118, 0.0], [0.0, 0.0, 35.84]], "symbols": "Sr Mg Sr Mg Sr Mg Sr Mg Sr Mg Sr Mg Sr Mg Sr Mg Sr Mg Sr Mg Sr Mg Sr Mg Sr Mg Sr Mg Sr Mg Sr Sn Sn Sr Sr Sn Sn Sr Sr Sn Sn Sr Sr Sn Sn Sr Sr Sn Sn Sr Sr Sn Sn Sr Sr Sn Sn Sr Sr Sn Sn Sr", "substrate_atoms": 30, "positions_from_the_learned_potential_A": [[-2.95, 1.7, 7.02], [-5.9, -0.0, 8.39], [-5.91, 3.41, 9.42], [-2.95, 1.7, 10.57], [-5.91, -0.0, 11.87], [-5.9, 3.43, 12.95], [-2.94, 1.7, 14.16], [-5.92, -0.07, 15.72], [-5.85, 3.34, 16.46], [-2.92, 1.33, 17.52], [-5.91, 6.82, 7.02], [-8.86, 5.12, 8.39], [-8.86, -1.71, 9.42], [-5.9, 6.82, 10.57], [-8.86, 5.12, 11.87], [-8.86, -1.7, 13.07], [-5.95, -3.39, 14.17], [-8.82, -5.04, 15.71], [-0.18, 3.53, 16.79], [-5.68, 6.71, 17.52], [-8.86, 1.7, 7.02], [-2.95, 5.12, 8.39], [-2.95, 8.53, 9.42], [-8.86, 1.7, 10.57], [-2.95, 5.12, 11.87], [-2.97, 8.52, 12.95], [-8.85, 1.7, 14.16], [-3.08, 5.18, 15.65], [-2.84, 8.5, 16.46], [-8.51, 1.84, 17.53], [-2.99, 0.07, 28.82], [-1.88, 7.11, 28.31], [-5.21, 1.35, 26.34], [-4.1, -1.85, 25.63], [-5.22, 1.34, 22.9], [-4.12, -1.8, 22.24], [-2.95, 0.06, 20.25], [-1.97, 6.99, 19.85], [-5.21, 6.47, 28.82], [-4.1, 3.27, 28.31], [-7.42, -2.49, 26.34], [-6.32, 4.55, 25.63], [-7.45, -2.48, 22.87], [-6.36, 4.54, 22.24], [-5.24, 6.49, 20.38], [-4.04, 3.41, 19.83], [-0.78, 3.91, 28.82], [-8.53, -4.41, 28.31], [-2.99, 5.19, 26.34], [-1.88, 1.99, 25.63], [-2.99, 5.18, 22.96], [-1.87, 1.99, 22.2], [-0.7, 3.87, 20.23], [-8.57, -4.55, 19.49], [-7.42, 2.63, 28.82], [-6.31, -0.57, 28.31], [-0.77, 9.03, 26.34], [-8.53, 0.71, 25.63], [-0.77, 9.04, 22.91], [-8.52, 0.71, 22.2], [-7.39, 2.6, 20.23], [-6.22, -0.49, 19.49]], "relaxed_positions_A": [[-2.95, 1.7, 7.02], [-5.9, -0.0, 8.39], [-5.91, 3.41, 9.42], [-2.95, 1.7, 10.57], [-5.91, -0.0, 11.87], [-5.91, 3.46, 12.92], [-2.94, 1.7, 14.16], [-5.91, -0.06, 15.8], [-5.84, 3.37, 16.42], [-2.86, 1.32, 17.5], [-5.91, 6.82, 7.02], [-8.86, 5.12, 8.39], [-8.86, -1.71, 9.42], [-5.9, 6.82, 10.57], [-8.86, 5.12, 11.87], [-8.89, -1.7, 13.04], [-5.94, -3.39, 14.18], [-8.82, -5.07, 15.8], [-0.15, 3.5, 16.79], [-5.67, 6.71, 17.53], [-8.86, 1.7, 7.02], [-2.95, 5.12, 8.39], [-2.95, 8.53, 9.42], [-8.86, 1.7, 10.57], [-2.95, 5.12, 11.87], [-3.0, 8.51, 12.91], [-8.85, 1.69, 14.16], [-3.03, 5.15, 15.68], [-2.87, 8.49, 16.39], [-8.48, 1.8, 17.5], [-2.98, 0.06, 28.87], [-1.87, 7.1, 28.36], [-5.19, 1.35, 26.39], [-4.09, -1.86, 25.68], [-5.19, 1.34, 22.91], [-4.09, -1.82, 22.29], [-2.95, 0.07, 20.3], [-1.98, 7.01, 19.81], [-5.19, 6.46, 28.87], [-4.08, 3.26, 28.36], [-7.41, -2.49, 26.39], [-6.3, 4.54, 25.68], [-7.42, -2.49, 22.89], [-6.34, 4.53, 22.28], [-5.25, 6.49, 20.41], [-4.04, 3.41, 19.79], [-0.76, 3.9, 28.87], [-8.52, -4.42, 28.36], [-2.98, 5.18, 26.39], [-1.87, 1.98, 25.68], [-2.97, 5.17, 22.96], [-1.84, 1.98, 22.25], [-0.72, 3.88, 20.26], [-8.54, -4.56, 19.49], [-7.41, 2.62, 28.87], [-6.3, -0.58, 28.36], [-0.76, 9.02, 26.39], [-8.52, 0.7, 25.68], [-0.76, 9.02, 22.91], [-8.5, 0.69, 22.24], [-7.4, 2.59, 20.28], [-6.19, -0.5, 19.48]], "largest_force_eV_per_A": 0.019}, "notes_on_the_results": {"warnings": ["Alone, the slab of SrMg has rearranged, moving an atom of Mg by 1.5 Å. Its bare levels are that slab's, and the work is measured against it."]}, "run_times": ["structure search with the learned potential PET-MAD and D3 (62 atoms): 105 s on 16 vCPUs (AMD EPYC).", "r²SCAN+rVV10 relaxation of a slab in our DFT code, 3 runs (30 to 62 atoms): 32 to 86 s each on 16 vCPUs (AMD EPYC).", "r²SCAN+rVV10 single point of a slab in our DFT code, 3 runs (30 to 62 atoms): 25 to 163 s each on 16 vCPUs (Intel Xeon).", "r²SCAN+rVV10 relaxation of a slab in our DFT code (30 atoms): 71 s on 16 vCPUs (AMD EPYC).", "r²SCAN+rVV10 single point of a slab in our DFT code, 2 runs (30 to 32 atoms): 45 to 141 s each on 16 vCPUs (AMD EPYC, Intel Xeon).", "r²SCAN+rVV10 relaxation of a slab in our DFT code (32 atoms): 54 s on 16 vCPUs (Intel Xeon)."]}